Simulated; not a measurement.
{"formula": "La2Au3Ga6", "space_group": "P-62m", "property": "Bader charges", "method": {"name": "r²SCAN, with Bader's analysis of the density", "program": "our DFT code", "known_error": "In our tests on over 100 crystals, our DFT code's and VASP's mean charges of an element differed by 0.01 e in the median, and by about 0.3 e at most, in perchlorates, where our DFT code's match a calculation with all the electrons."}, "notes": ["Sites are numbered by element in the order of the structure's list, and are given only where an element's atoms differ by 0.05 e or more.", "A Bader charge is not an oxidation state: in a salt it's usually smaller, and in an alloy it also counts how the atoms share the space.", "Our own script averages the atoms' charges, and gives any maximum of the density on a bond between two like atoms of a non-metal or metalloid to those atoms.", "Electrons between the atoms, as in an electride, count as an atom's unless the density has a maximum there.", "The values leave out spin–orbit coupling."], "structure": {"cell": {"a": 7.822, "c": 4.356}, "sites": [["La", "2c", "1/3", "2/3", 0], ["Au", "3g", 0.3629, 0, 0.5], ["Ga", "3f", 0.189, 0, 0], ["Ga", "3g", 0.6914, 0, 0.5]], "relaxed_in": "r²SCAN", "starting_structure": "a calculated one from the Alexandria database"}, "values": {"mean_charges_e": {"La": 1.64, "Au": -1.35, "Ga": 0.13}, "charges_of_unlike_sites_e": {"Ga1": 0.07, "Ga2": 0.19}, "mean_basin_volumes_Å3": {"La": 22.4, "Au": 26.3, "Ga": 17.9}}, "ground_state": {"method": "r²SCAN", "program": "our DFT code", "energy_above_hull_meV_per_atom": 54, "magnetic_order": "none"}, "run_times": {"this_property": ["Our DFT code, r²SCAN single point with Bader charges (11 atoms, 588 k-points): 53 s on 4 vCPUs (AMD EPYC)."]}}